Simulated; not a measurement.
{"formula": "MgTiNiPt", "space_group": "F-43m", "property": "Bader charges", "method": {"name": "r²SCAN, with Bader's analysis of the density", "program": "our DFT code", "known_error": "In our tests on over 100 crystals, our DFT code's and VASP's mean charges of an element differed by 0.01 e in the median, and by about 0.3 e at most, in perchlorates, where our DFT code's match a calculation with all the electrons."}, "notes": ["A Bader charge is not an oxidation state: in a salt it's usually smaller, and in an alloy it also counts how the atoms share the space.", "Our own script averages the atoms' charges, and gives any maximum of the density on a bond between two like atoms of a non-metal or metalloid to those atoms.", "Electrons between the atoms, as in an electride, count as an atom's unless the density has a maximum there.", "The values leave out spin–orbit coupling."], "caution": "The crystal's structure or ground state is in some doubt; see the notes after the results.", "structure": {"cell": {"a": 6.151}, "sites": [["Mg", "4a", 0, 0, 0], ["Ti", "4b", 0.5, 0.5, 0.5], ["Ni", "4c", 0.25, 0.25, 0.25], ["Pt", "4d", 0.75, 0.75, 0.75]], "relaxed_in": "r²SCAN", "starting_structure": "a calculated one from the Alexandria database"}, "values": {"mean_charges_e": {"Mg": 1.6, "Ti": 1.5, "Ni": -0.8, "Pt": -2.3}, "mean_basin_volumes_Å3": {"Mg": 5.0, "Ti": 9.8, "Ni": 16.7, "Pt": 26.7}}, "ground_state": {"method": "r²SCAN", "program": "our DFT code", "energy_above_hull_meV_per_atom": 71, "magnetic_order": "antiferromagnetic"}, "notes_on_the_results": {"notes": ["The remaining notes are on the crystal's structure and ground state.", "Only some starts reach its moments, and DFT often gives such a metal moments that the real one lacks, so this one's may not be real."]}, "run_times": {"this_property": ["Our DFT code, r²SCAN single point with Bader charges (8 atoms, 864 k-points, spin-polarised): 18 s on 16 vCPUs (AMD EPYC)."]}}